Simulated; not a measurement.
{"formula": "SrCu3Sn4O12", "space_group": "Im-3", "property": "electronic permittivity and Born charges", "method": {"name": "HSE06 perturbation theory, with the ions held, on the structure from r²SCAN, in its magnetic order", "program": "dft", "known_error": "In our tests of HSE06 on 15 magnetic insulators, beside four in which it gave no value or didn't finish, the electronic permittivity was typically 6% from the measured one, and no crystal's mean error was much over 10%, except in two compounds of Eu, whose values were 20 and 51% too high."}, "notes": ["The indices and the reflectance, at normal incidence, hold well below the gap and above the vibrations, and the polarisability is by Clausius and Mossotti's relation.", "Tensors have x along a and y in the plane of a and b, and a Born tensor is that of the atom at its site's listed position, with a row for each direction of the field.", "The structure's stability wasn't tested in HSE06.", "The values leave out spin–orbit coupling.", "The remaining notes are on the crystal's structure and ground state.", "r²SCAN can choose the wrong magnetic order, or give one to a crystal that really has none."], "caution": "The crystal's structure or ground state is in some doubt; see the notes after the results.", "structure": {"cell": {"a": 7.695}, "sites": [["Sr", "2a", 0, 0, 0], ["Cu", "6b", 0, 0.5, 0.5], ["Sn", "8c", 0.25, 0.25, 0.25], ["O", "24g", 0, 0.1726, 0.3097]], "relaxed_in": "r²SCAN", "starting_structure": "a calculated one from the Materials Project"}, "values": {"electronic_permittivity": 4.28, "refractive_index": 2.07, "principal_refractive_indices": [2.069, 2.069, 2.069], "birefringence": 0.0, "reflectance_below_the_gap": 0.121, "electronic_polarisability_Å3_per_formula_unit": 28.4, "electronic_permittivity_tensor": [[4.28, 0, 0], [0, 4.28, 0], [0, 0, 4.28]], "born_charges_e": [{"site": "Sr", "mean": 2.55}, {"site": "Cu", "mean": 1.99, "tensor": [[2.58, 0, 0], [0, 1.17, 0], [0, 0, 2.23]]}, {"site": "Sn", "mean": 4.36, "tensor": [[4.36, 0.04, -0.06], [-0.06, 4.36, 0.04], [0.04, -0.06, 4.36]]}, {"site": "O", "mean": -2.17, "tensor": [[-2.71, 0, 0], [0, -1.85, 0.26], [0, 0.31, -1.94]]}]}, "ground_state": {"method": "r²SCAN", "program": "dft", "energy_above_hull_meV_per_atom": 23, "magnetic_order": "ferromagnetic"}, "notes_on_the_results": {"notes": ["The remaining notes are on the crystal's structure and ground state.", "Without a U, the gap in r²SCAN of a compound with moments on an open d shell can be several times too narrow."]}, "run_times": {"this_property": ["HSE06 single point (20 atoms, 3×3×3 k-mesh, spin-polarised): 28 s on 16 vCPUs (AMD EPYC).", "HSE06 DFPT permittivity and Born charges with their ground state (20 atoms, 3×3×3 k-mesh, 6×6×6 k-mesh for the field's response in a reduced basis, 2×2×2 k-mesh for the exact exchange in that response, spin-polarised): 17 min on 32 vCPUs (AMD EPYC).", "Together these used 9.0 vCPU-hours."]}}